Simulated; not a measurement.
{"what": "Modifying a surface, as before an etch: H replaced by I, on Si(110), with one H on each top Si atom", "coverage": "6 exchanges in the cell, which is 4.8 per nm², or 1 for each (1×1) cell of the unreconstructed face", "series": "The coverage changes, through 1, 3, 6, 9 and 12 in the cell.", "method": "Plane-wave PAW DFT in our DFT code, with a smooth cutoff centred on 570 eV, a Γ-centred 3×3 mesh, a dipole correction, and Gaussian smearing of 0.02 eV, extrapolated to zero. Slabs and gases were relaxed in r²SCAN+rVV10. RPBE, rev-vdW-DF2 and HSE06 are single points on the r²SCAN+rVV10 structures and lattice, and of those only rev-vdW-DF2 has dispersion. The cell keeps the untreated lattice, so a modified layer can be strained. Energies have no zero-point, thermal or spin–orbit terms, and none is a barrier. Each slab's energy had a search for lower electronic states, spin-polarised ones included (a lighter one in HSE06). Each gas is the lowest of a few shapes, in each functional's own lowest spin, which needn't be the measured ground state.", "starting_surface": "H₂₄Si₆₀, over 125.4 Å². The slab was cut from the bulk crystal, with 5 atomic layers and an H-capped back. The lowest layer and its H are held.", "search": "Basin hopping with short anneals, on the learned potentials PET-MAD-XS and PET-MAD-S (1.6), which have no spin, tried 8,748 structures, with the added atoms on the surface, in its bonds and beneath it. The lowest structures on like materials, at a lower coverage (repeated at other sites), at a neighbouring coverage (after a further search) and with other added elements were also tried here, first on a learned potential. The surface's own atoms could move, but none was added or lost beyond the exchange, which fixes only the net composition. A structure didn't count if a molecule had come off (but for a hydride that hydrogen bonds hold), if two like added atoms had bonded, if one lay among the held atoms, or if it stood over 6 Å above the starting top. DFT calculated 16 of them and relaxed 10, with PET-MAD-S choosing the optimiser's steps. The lowest in this cell needn't be the real surface's form, nor one that it can reach.", "known_errors": "This kind's check against measurements passed for structures, and missed for energies and levels. In r²SCAN+rVV10, 25 bond lengths of adatoms on metals, Si and Ge were off by a mean 1.3% (0.03 Å), and the commonest site was right in all 30 layers, though for I on Ni(100) the lowest structure was a rebuilt one, and not the measured overlayer. It overbound H, O, Cl and I on metals by a mean 12% of the bond to the free atom (0.41 eV in 14 cases, against a mark of 8%), and by 28% in the four with a halogen. On those 14, rev-vdW-DF2 erred by 12% and RPBE by 5%. They take the lowest calculated coverage, which can be below the measured one. In r²SCAN+rVV10, eight changes of a work function, ionisation energy or electron affinity were off by a mean 38% (0.51 eV, against a mark of 25%), and 11 of 12 measured signs were right. The largest error was 87% (2.6 eV), for O on diamond, where the search found a rebuilt layer that the real surface needn't have. No binding energy was checked on a semiconductor. Against nine measured enthalpies of reactions among main-group gases, the bare electronic energies were off by a mean 2% (0.16 eV) in r²SCAN+rVV10, 8% in RPBE, 5% in rev-vdW-DF2 and 2% in HSE06. Against four of tungsten's fluorides, which also lack spin–orbit coupling, r²SCAN+rVV10 overbound by a mean 7% (0.9 eV). Removal energies haven't been checked against measurements, and aren't etch rates. They can jump by several eV between coverages, with how well the hole heals. Of about 1,600 whose remaining atoms another calculation also reached, a fifth were over 10% lower with the rest in its lowest known form. RPBE's removal energies can be far below the others'. In one test each on Si, TiN and HfO₂, relaxing the slabs in RPBE at its own volume raised them by 1, 5 and 19% (up to 0.65 eV), which closed under a fifth of that difference. A second search, twice as hard and from another seed, ended over 0.05 eV a cell above or below the first in 3 of 78 plain overlayers, and in 33 of 76 rebuilt layers. Those 33 differed by a median 3% of the mean reaction energy (0.04 eV), and four by over 10%. On the same structures and one k-point, VASP differed from our DFT code by a mean 0.7% in both 173 reaction energies (0.01 eV) and 100 removal energies (0.03 eV).", "lowest_structure_in_r²SCAN+rVV10": "The added atoms lie on the surface, and break none of its back bonds.", "reaction_energies_eV (negative is downhill)": [{"reaction": "H(surface) + HI(g) → I(surface) + H₂(g)", "mean_from_the_starting_surface": {"r²SCAN+rVV10": -0.77, "RPBE": -0.32, "rev-vdW-DF2": -0.76, "HSE06": -0.48}, "methods_on_its_sign": "they agree", "mean_from_3_to_6_in_the_cell": {"r²SCAN+rVV10": -0.65, "RPBE": -0.14, "rev-vdW-DF2": -0.64, "HSE06": -0.35}}, {"reaction": "H(surface) + 1/2 I₂(g) → I(surface) + 1/2 H₂(g)", "mean_from_the_starting_surface": {"r²SCAN+rVV10": -0.82, "RPBE": -0.36, "rev-vdW-DF2": -0.77, "HSE06": -0.56}, "methods_on_its_sign": "they agree"}], "taking_off_an_atom": {"about": "The energy to take one atom of the surface into the gas, alone or with ligands from within 5 Å. PET-MAD-S ranked up to 12 unlike atoms that have enough within that reach, mostly with only their own and the nearest others, and DFT relaxed what the easiest of those left behind. That had no further search, so each value is an upper bound on its reaction's energy in this cell. A lone atom was taken from a modified site. Bonds and moves are net changes, since a like atom can drop into the hole. Only these products were tried.", "from_this_surface": [{"leaves_as": "SiI(g)", "its_unpaired_electrons_in_r²SCAN+rVV10": 1, "energy_eV": {"r²SCAN+rVV10": 5.19, "RPBE": 3.64, "rev-vdW-DF2": 4.7, "HSE06": 4.84}, "methods_on_the_sign": "they agree", "bonds_cut": {"Si–Si": 3}, "net_bonds_gained_by_the_rest": {"Si–Si": 2}, "its_ligands": "It had 1 of its 1 ligand already.", "atoms_tried": 6, "largest_move_of_the_rest_Å": 1.29, "doubts": ["Some of these results are doubtful; see the notes after them."], "notes_on_the_results": {"doubts": ["It has little or no gap in r²SCAN+rVV10, and the mesh was chosen for a slab with one."]}}, {"leaves_as": "SiI₂(g)", "its_unpaired_electrons_in_r²SCAN+rVV10": 0, "energy_eV": {"r²SCAN+rVV10": 4.58, "RPBE": 2.6, "rev-vdW-DF2": 3.97, "HSE06": 3.89}, "methods_on_the_sign": "they agree", "bonds_cut": {"Si–I": 1, "Si–Si": 3}, "net_bonds_gained_by_the_rest": {"Si–Si": 1, "Si–I": 1}, "its_ligands": "It had 1 of its 2 ligands, and took 1 from other atoms.", "atoms_tried": 5, "largest_move_of_the_rest_Å": 1.69}, {"leaves_as": "SiI₄(g)", "its_unpaired_electrons_in_r²SCAN+rVV10": 0, "energy_eV": {"r²SCAN+rVV10": 5.85, "RPBE": 3.44, "rev-vdW-DF2": 5.62, "HSE06": 5.18}, "methods_on_the_sign": "they agree", "bonds_cut": {"Si–Si": 3, "Si–I": 3}, "net_bonds_gained_by_the_rest": {"Si–Si": 2}, "its_ligands": "It had 1 of its 4 ligands, and took 3 from other atoms.", "atoms_tried": 4, "largest_move_of_the_rest_Å": 1.28, "doubts": ["Some of these results are doubtful; see the notes after them."], "notes_on_the_results": {"doubts": ["It has little or no gap in r²SCAN+rVV10, and the mesh was chosen for a slab with one."]}}], "from_the_starting_surface": [{"leaves_as": "SiH(g)", "its_unpaired_electrons_in_r²SCAN+rVV10": 1, "energy_eV": {"r²SCAN+rVV10": 6.34, "RPBE": 5.36, "rev-vdW-DF2": 5.85, "HSE06": 6.21}, "methods_on_the_sign": "they agree", "bonds_cut": {"Si–Si": 3}, "net_bonds_gained_by_the_rest": {"Si–Si": 2}, "its_ligands": "It had 1 of its 1 ligand already.", "atoms_tried": 2, "largest_move_of_the_rest_Å": 1.29, "doubts": ["Some of these results are doubtful; see the notes after them."], "notes_on_the_results": {"doubts": ["It has little or no gap in r²SCAN+rVV10, and the mesh was chosen for a slab with one."]}}]}, "the_modified_layer": {"about": "All in r²SCAN+rVV10, as means over each group. For the surface's own atoms, two numbers are the values before and after the modification. Bonds are judged by distance. A back bond joins two of the starting surface's atoms, other than H and terminal groups, and counts as broken once it's 25% longer or another atom has gone into it. ICOHP (more negative for a stronger covalent bond, and not a bond energy) and the bond order ICOBI come from our DFT code's own, still provisional projection, and compare only between bonds of the same elements. Bader's charges are left out where their basins are in doubt. Löwdin's depend on the projection, and show only trends.", "added_atoms": [{"atoms": "6 I, bonded to 1 Si", "height_over_those_Å": 2.21, "Bader_charge_e": -0.52, "Löwdin_charge_e": -0.07, "I–Si": {"length_Å": 2.473, "ICOHP_eV": -5.25, "ICOBI": 0.93}}], "lowest_and_highest_added_atom_over_the_starting_top_Å": [0.95, 0.98], "mean_distance_to_the_nearest_like_added_atom_Å": {"I": 3.84}, "the_surface's_atoms": [{"atoms": "6 Si, bonded to 1 I of the added atoms", "rise_Å": -0.03, "Bader_charge_e": [0.67, 0.3], "change_of_Löwdin_charge_e": 0.03, "back_bonds_an_atom": {"before": 3.0, "kept": 3.0}, "kept_back_bonds": {"to": "Si", "length_Å": [2.346, 2.335], "ICOHP_eV": [-5.56, -5.57], "ICOBI": [0.951, 0.923]}}], "broken_back_bonds_in_the_cell": 0}, "levels_eV": {"about": "The edges are the highest filled and lowest empty levels on the mesh, from the vacuum over the top face. The whole slab's are often states of its untreated back, so the upper half's take only levels with a third or more of their weight above about the starting slab's middle, and can jump by 1 eV or more as a level crosses that share. They are a thin slab's, which may be surface states, and aren't the bulk's ionisation energy or electron affinity.", "edges": {"r²SCAN+rVV10": {"before": {"whole_slab": [-4.82, -3.59], "upper_half": [-4.82, -3.59]}, "after": {"whole_slab": [-5.19, -4.15], "upper_half": [-5.19, -4.15]}}, "HSE06": {"before": {"whole_slab": [-5.05, -3.4], "upper_half": [-5.05, -3.4]}, "after": {"whole_slab": [-5.5, -4.01], "upper_half": [-5.5, -4.01]}}}, "rise_of_the_vacuum_level_over_the_held_atoms'_potential": {"r²SCAN+rVV10": 0.53, "RPBE": 0.46, "rev-vdW-DF2": 0.48, "HSE06": 0.58}}, "other_structures": {"others_that_r²SCAN+rVV10_relaxed_to_within_0.01_to_0.2_eV_a_cell": 1, "some_with_other_sites_or_bonds (which needn't be the next lowest)": [{"r²SCAN+rVV10_energy_above_this_one_eV_a_cell": 0.76, "added_atoms": "6 I bonded to 1 Si. Broken bonds of the surface's own: 1. New ones: 1."}]}, "structure": {"about": "Relaxed in r²SCAN+rVV10, in Cartesian Å, and without its 48 deepest atoms.", "cell": [[11.531, 0.0, 0.0], [0.0, 10.872, 0.0], [0.0, 0.0, 30.0]], "added": ["I 3.85 1.05 13.07", "I 0.00 6.49 13.07", "I 7.69 6.49 13.07", "I 7.69 1.12 13.04", "I 0.00 1.12 13.04", "I 3.84 6.55 13.04"], "others": ["H 9.61 8.71 12.09", "H 1.91 8.71 12.09", "H 5.78 8.71 12.09", "H 5.75 3.28 12.09", "H 1.94 3.28 12.09", "H 9.61 3.28 12.08", "Si 3.84 10.83 10.85", "Si 9.61 9.53 10.85", "Si 0.00 5.40 10.85", "Si 7.69 5.40 10.85", "Si 7.69 10.85 10.85", "Si 11.53 10.85 10.85", "Si 5.77 9.52 10.84", "Si 1.92 9.52 10.84", "Si 5.76 4.09 10.84", "Si 1.93 4.09 10.84", "Si 3.84 5.41 10.84", "Si 9.61 4.09 10.84", "Si 3.84 1.37 8.97", "Si 7.69 6.81 8.97", "Si 0.00 6.81 8.97", "Si 7.69 1.38 8.97", "Si 0.00 1.38 8.97", "Si 3.84 6.81 8.96", "Si 9.61 8.15 8.95", "Si 5.76 2.72 8.95", "Si 1.93 2.72 8.95", "Si 1.92 8.16 8.95", "Si 5.77 8.16 8.95", "Si 9.61 2.72 8.94"]}, "run_times": ["r²SCAN+rVV10 relaxation of the starting surface in our DFT code, with other functionals' single points (84 atoms): 344 s on 16 vCPUs (AMD EPYC).", "r²SCAN+rVV10 relaxations of a gas in our DFT code, with other functionals' single points, 7 runs (2 to 5 atoms): 29 to 686 s each on 8 vCPUs (AMD EPYC).", "relaxations with the treatment undone, on the learned potential PET-MAD-S (1.6): 98 s on 16 vCPUs (Intel Xeon).", "r²SCAN+rVV10 relaxations of the surfaces that products leave behind, in our DFT code, with other functionals' single points, 2 runs (79 to 82 atoms): 886 to 6,578 s each on 16 vCPUs (AMD EPYC, Intel Xeon).", "HSE06 single points in our DFT code, from r²SCAN+rVV10's states (84 atoms): 1,144 s on 32 vCPUs (Intel Xeon).", "a look for atoms to remove, on the learned potential PET-MAD-S (1.6), 2 runs: 26 to 39 s each on 16 vCPUs (Intel Xeon).", "basin hopping on the learned potentials PET-MAD-XS and PET-MAD-S (1.6), 3 runs (84 atoms): 930 to 1,380 s each on 16 vCPUs (AMD EPYC).", "r²SCAN+rVV10 relaxations of a coverage's candidates in our DFT code, with other functionals' single points (84 atoms): 2,418 s on 16 vCPUs (Intel Xeon).", "relaxations with a learned potential, and not DFT, 4 runs (84 atoms): 1 s each on one shared H100.", "HSE06 single points in our DFT code, from r²SCAN+rVV10's states (84 atoms): 102 s on one H100."]}